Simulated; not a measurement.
{"formula": "Ba8Sr3CaW4O24", "space_group": "P-1", "property": "band gap under pressure", "method": {"name": "r²SCAN, from cells of slightly less and more volume with the shape and atoms relaxed, at 0 K", "program": "dft", "known_error": "In our tests of r²SCAN on nine mostly stiff crystals without moments, the gap's dE/d ln V was on average 1.0 eV from the measured one and its dE/dP 7 meV per GPa, though a soft crystal's error per GPa can be many times that."}, "notes": ["The slopes leave out spin–orbit coupling, which can change them.", "The remaining notes are on the crystal's structure and ground state.", "In a wide-gap oxide of Ti, V, Nb, Ta, Mo or W, the gap in r²SCAN is typically 0 to 15% below the measured edge of absorption, by our tests."], "caution": "Some of these results are doubtful; see the notes after them.", "structure": {"cell": {"a": 6, "b": 10.43, "c": 10.547, "alpha": 81.01, "beta": 73.25, "gamma": 90.01}, "sites": [["Ba", "2i", 0.0595, 0.6825, 0.8781], ["Ba", "2i", 0.187, 0.0621, 0.6302], ["Ba", "2i", 0.3183, 0.4381, 0.3659], ["Ba", "2i", 0.44, 0.8069, 0.1274], ["Sr", "1a", 0, 0, 0], ["Sr", "2i", 0.2489, 0.7508, 0.501], ["Ca", "1e", 0.5, 0.5, 0], ["W", "2i", 0.1209, 0.3778, 0.7518], ["W", "2i", 0.3769, 0.1275, 0.2473], ["O", "2i", 0.0905, 0.6714, 0.34], ["O", "2i", 0.1341, 0.1755, 0.3942], ["O", "2i", 0.1045, 0.2021, 0.8454], ["O", "2i", 0.1403, 0.553, 0.6604], ["O", "2i", 0.1475, 0.5799, 0.1089], ["O", "2i", 0.1466, 0.0821, 0.1654], ["O", "2i", 0.3258, 0.427, 0.8514], ["O", "2i", 0.3791, 0.9221, 0.8969], ["O", "2i", 0.3551, 0.9519, 0.3435], ["O", "2i", 0.403, 0.3034, 0.149], ["O", "2i", 0.3824, 0.3376, 0.6114], ["O", "2i", 0.3963, 0.827, 0.6678]], "relaxed_in": "r²SCAN", "starting_structure": "a calculated one from the Materials Project"}, "values": {"gap_slope_with_pressure_meV_per_GPa": 12.4, "gap_slope_with_log_volume_eV": -1.41, "least_direct_gap_slope_with_log_volume_eV": null, "hydrostatic_bulk_modulus_GPa": 113}, "ground_state": {"method": "r²SCAN", "program": "dft", "energy_above_hull_meV_per_atom": 3, "band_gap_eV": 3.36, "band_gap_with_spin_orbit_eV": 3.34, "magnetic_order": "none"}, "notes_on_the_results": {"notes": ["With 2% less and more volume (steps of 0.02 in ln V), and the shape and atoms relaxed, the pressure changes by +2.36 and −2.17 GPa, which is a bulk modulus of 113 GPa. Each 1% of volume changes a by 0.35%, b by 0.30% and c by 0.38%, and the angles too.", "The r²SCAN gap changes by +28 meV when squeezed and by −28 meV when stretched, so dE/d ln V is −1.41 eV and dE/dP is 12.4 meV per GPa.", "The least direct gap is given no slope, since the cell folds the bands of a smaller one.", "Its elastic constants didn't settle whether the structure is mechanically stable, and these results are for it with its symmetry kept."]}, "run_times": {"this_property": ["r²SCAN relaxation in a fixed cell, 11 runs (40 atoms, 72 k-points): from 46 s (4 steps) to 2.7 min (6 steps) on 16 vCPUs, summing to 16 min.", "r²SCAN single point with band energies, 3 runs (40 atoms, 16 k-points, bands at 37 k-points): 17 to 45 s each on 16 vCPUs, summing to 1.7 min.", "Together these used 4.6 vCPU-hours."]}}